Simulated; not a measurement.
{"formula": "CsNbO(P2O7)", "space_group": "P2_1/c", "property": "electric field gradients and quadrupole couplings", "method": {"name": "r²SCAN", "program": "dft", "known_error": "In our tests on 74 crystals, 83 quadrupole couplings of various elements lay typically 10% from the measured ones, and within 25% four times in five, though small ones can be far off."}, "notes": ["The gradients are for atoms at rest. Vzz is the tensor's principal value of largest size. A coupling is the size of eQVzz/h, for the isotope's tabulated quadrupole moment Q (Stone, IAEA, INDC(NDS)-0833, 2021). A site's number counts its element's sites in the structure's order.", "The remaining notes are on the crystal's structure and ground state.", "A real form can lie above another if it is made at high pressure or temperature. DFT can also misrank two forms, as r²SCAN puts rutile above anatase, and hcp Co above bcc.", "In a wide-gap oxide of Ti, V, Nb, Ta, Mo or W, the gap in r²SCAN is typically 0 to 15% below the measured edge of absorption, by our tests."], "caution": "Some of these results are doubtful; see the notes after them.", "values": {"sites": {"Cs": {"Vzz_1e21_V_per_m2": 5.44, "asymmetry": 0.18, "isotope": "133Cs", "quadrupole_coupling_size_MHz": 0.452, "highest_NQR_line_MHz": 0.096}, "Nb": {"Vzz_1e21_V_per_m2": -6.84, "asymmetry": 0.08, "Vzz_axis": "towards a neighbouring O", "isotope": "93Nb", "quadrupole_coupling_size_MHz": 53.0, "highest_NQR_line_MHz": 8.82}, "P1": {"Vzz_1e21_V_per_m2": 4.38, "asymmetry": 0.78}, "P2": {"Vzz_1e21_V_per_m2": -6.17, "asymmetry": 0.9}, "O1": {"Vzz_1e21_V_per_m2": 9.2, "asymmetry": 0.08, "isotope": "17O", "quadrupole_coupling_size_MHz": 5.69, "highest_NQR_line_MHz": 1.71}, "O2": {"Vzz_1e21_V_per_m2": 12.7, "asymmetry": 0.52, "isotope": "17O", "quadrupole_coupling_size_MHz": 7.84, "highest_NQR_line_MHz": 2.24}, "O3": {"Vzz_1e21_V_per_m2": 9.7, "asymmetry": 0.14, "isotope": "17O", "quadrupole_coupling_size_MHz": 6.0, "highest_NQR_line_MHz": 1.79}, "O4": {"Vzz_1e21_V_per_m2": 8.48, "asymmetry": 0.22, "isotope": "17O", "quadrupole_coupling_size_MHz": 5.25, "highest_NQR_line_MHz": 1.56}, "O5": {"Vzz_1e21_V_per_m2": 7.42, "asymmetry": 0.11, "isotope": "17O", "quadrupole_coupling_size_MHz": 4.59, "highest_NQR_line_MHz": 1.37}, "O6": {"Vzz_1e21_V_per_m2": 9.28, "asymmetry": 0.11, "isotope": "17O", "quadrupole_coupling_size_MHz": 5.75, "highest_NQR_line_MHz": 1.72}, "O7": {"Vzz_1e21_V_per_m2": -5.18, "asymmetry": 0.1, "isotope": "17O", "quadrupole_coupling_size_MHz": 3.21, "highest_NQR_line_MHz": 0.961}, "O8": {"Vzz_1e21_V_per_m2": 9.76, "asymmetry": 0.07, "isotope": "17O", "quadrupole_coupling_size_MHz": 6.04, "highest_NQR_line_MHz": 1.81}}}, "structure": {"cell": {"a": 4.932, "b": 8.885, "c": 18.805, "beta": 99.81}, "sites": [["Cs", "4e", 0.1589, 0.2123, 0.4405], ["Nb", "4e", 0.3369, 0.0552, 0.1672], ["P", "4e", 0.1271, 0.1214, 0.7428], ["P", "4e", 0.1947, 0.7152, 0.8926], ["O", "4e", 0.0122, 0.1562, 0.1039], ["O", "4e", 0.0337, 0.5915, 0.8373], ["O", "4e", 0.0705, 0.5855, 0.7052], ["O", "4e", 0.2181, 0.2174, 0.2492], ["O", "4e", 0.2825, 0.6369, 0.962], ["O", "4e", 0.3621, 0.0069, 0.7514], ["O", "4e", 0.409, 0.5673, 0.602], ["O", "4e", 0.4278, 0.7279, 0.3549]], "relaxed_in": "r²SCAN", "starting_structure": "a calculated one from the Materials Project"}, "ground_state": {"method": "r²SCAN", "program": "dft", "energy_above_hull_meV_per_atom": 15, "magnetic_order": "none"}, "notes_on_the_results": {"notes": ["Among the atoms of Nb, Vzz lies along 2 different directions.", "By Löwdin's projections, Nb's d orbitals hold 2.99 electrons, and dxy + dx²−y² − (dxz + dyz)/2 − dz² is −0.30, with z along the axis of Vzz. These counts move charge from anions to cations, so they compare only between sites with like neighbours, and to about 0.03 electron. A positive imbalance makes Vzz more positive, but uneven p orbitals, which aren't counted, often outweigh it.", "Where the asymmetry is near 1, Vzz's sign and axis say little.", "The remaining notes are on the crystal's structure and ground state.", "The crystal lies 15 meV per atom above another structure of this formula, a measured one (COD 1521644) in space group C2/m."]}, "run_times": {"this_property": ["r²SCAN single point with electric field gradients (48 atoms, 48 k-points): 29 s on 16 vCPUs (AMD EPYC).", "r²SCAN single point (48 atoms, 48 k-points): 43 s on 16 vCPUs (AMD EPYC).", "Together these used 19 vCPU-minutes."]}}